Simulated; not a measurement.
{"formula": "Cs3BiV2O8", "space_group": "P-3m1", "property": "relaxed structure and formation energy", "method": {"name": "r²SCAN", "program": "dft", "known_error": "On oxides and halides in our tests, it missed measured formation enthalpies by 0.07 eV per atom and volumes by 1% on average. Its competing phases and elements may have used any of our builds. Put on one zero, their energies agreed within 0.13 meV per atom in nine of ten, but about one magnetic run in fifty ended in another state."}, "notes": ["A learned potential took the relaxation's first steps, and DFT finished it. No distortion of lower symmetry was looked for, except any that an order of spins or orbitals brings, so the crystal may be unstable against one.", "The values with spin–orbit coupling rest on a further run, with no atom moved. All the others leave it out. In our tests on four compounds of Pb, formation energies lay 0.12 eV per atom below measured enthalpies on average without the coupling, and 0.03 below with it.", "The hull is built from a list of measured and predicted phases of these elements, in the same method. Most of those were relaxed by a learned potential and then loosely by DFT, which in a few left the potential's cell as it was.", "In our tests the cohesive energies of 22 transition metals missed by 0.4 eV per atom on average, and a compound carries its elements' errors in proportion.", "Without spin–orbit coupling, which lowers free atoms of Tl, Pb, Bi and Po, the cohesive energy is too high.", "A label such as Cs1 counts that element's sites, in the structure's order.", "The formation energy is relative to bcc Cs, rhombohedral Bi, bcc V and O₂ molecules.", "Our list of phases has no other structure of this formula, so none was compared.", "With spin–orbit coupling a gap in r²SCAN is usually too narrow, so it needn't be nearer the real one than the gap without."], "values": {"formation_energy_eV_per_atom": -2.304, "energy_above_hull_meV_per_atom": 0, "cohesive_energy_eV_per_atom": 4.9, "band_gap_eV": 3.84, "gap_is_direct": true, "least_direct_gap_eV": 3.84, "density_g_per_cm3": 5.06, "volume_Å3_per_atom": 19.63, "magnetic_order": "none", "formation_energy_with_spin_orbit_eV_per_atom": -2.265, "band_gap_with_spin_orbit_eV": 3.31, "least_direct_gap_with_spin_orbit_eV": 3.31, "dimensions_of_bonding": 3, "is_polar": false, "nearest_neighbours_Å": {"V–O": 1.65, "Bi–O": 2.35, "Cs–O": 2.92}, "neighbours": {"Cs1": "12 O (6 at 3.39 and 6 at 3.62 Å)", "Cs2": "7 O (1 at 2.92 and 6 at 3.13 Å) [3 more O at 3.57 Å]", "Bi": "6 O at 2.35 Å [BiO₆ octahedron]", "V": "4 O (1 at 1.65 and 3 at 1.74 Å) [VO₄ tetrahedron]", "O1": "1 V at 1.65 Å and 4 Cs (1 at 2.92 and 3 at 3.62 Å)", "O2": "1 V at 1.74 Å, 1 Bi at 2.35 Å (V–O–Bi 163°) and 3 Cs (2 at 3.13 and 1 at 3.39 Å)"}, "shortest_distances_of_other_pairs_Å": {"Cs–V": 3.57}, "lowest_mixture_of_other_formulas": [{"formula": "Cs5V3O10", "space_group": "P4_12_12", "share_of_atoms": 0.684, "formation_energy_eV_per_atom": -2.503, "structure_is_by_analogy": true}, {"formula": "Cs3Bi2V3O12", "space_group": "C2/c", "share_of_atoms": 0.161, "formation_energy_eV_per_atom": -2.252, "structure_is_by_analogy": true}, {"formula": "Bi24V2O41", "space_group": "P222", "share_of_atoms": 0.154, "formation_energy_eV_per_atom": -1.446, "structure_is_from": "the Materials Project"}], "energy_above_that_mixture_meV_per_atom": -5}, "structure": {"cell": {"a": 6.184, "c": 8.299}, "sites": [["Cs", "1a", 0, 0, 0], ["Cs", "2d", "1/3", "2/3", 0.2815], ["Bi", "1b", 0, 0, 0.5], ["V", "2d", "1/3", "2/3", 0.7301], ["O", "2d", "1/3", "2/3", 0.9293], ["O", "6i", 0.1794, 0.8206, 0.6634]], "relaxed_in": "r²SCAN", "before_relaxation": {"source": "a calculated one from the Alexandria database", "space_group": "P-3m1", "cell": {"a": 6.264, "c": 8.447}, "sites": [["Cs", "1a", 0, 0, 0], ["Cs", "2d", "1/3", "2/3", 0.2779], ["Bi", "1b", 0, 0, 0.5], ["V", "2d", "1/3", "2/3", 0.7287], ["O", "2d", "1/3", "2/3", 0.9287], ["O", "6i", 0.1783, 0.8217, 0.6628]]}}, "notes_on_the_results": {"notes": ["Through its 6 O, Bi shares corners with 6 V. Through its 4 O, V shares corners with 3 Bi. That count leaves out Cs.", "The relaxed crystal is itself among the listed phases, one from Alexandria.", "No moments survive from a start with parallel spins.", "The band gap is direct, at H. The conduction bands are as low at L, to within 0.01 eV.", "Without spin–orbit coupling, a wide gap in r²SCAN of an oxide of Bi is typically within about 10% of the measured edge of absorption."]}, "run_times": {"relaxation_and_ground_state": ["The learned potential PET-OMat, first guess at the structure, which DFT may not use (14 atoms): 10 s on 4 vCPUs (AMD EPYC).", "r²SCAN single point, 3 runs (14 atoms): from 9 s (36 k-points) to 15 s (36 k-points, spin-polarised) on 4 vCPUs (Intel Xeon), summing to 38 s.", "r²SCAN relaxation (14 atoms, 36 k-points, 6 steps): 14 s on 4 vCPUs (Intel Xeon).", "r²SCAN single point with band energies, 3 runs (14 atoms, 36 k-points): from 11 s (bands at 21 k-points) to 30 s (bands at 46 k-points) on 4 vCPUs (Intel Xeon), summing to 61 s.", "r²SCAN+SOC single point with band energies, 2 runs (14 atoms, 36 k-points): 12 s (bands at 11 k-points) and 18 s (with a search for the band edges over many further k-points) on 16 vCPUs (Intel Xeon).", "Together these used 16 vCPU-minutes."]}}